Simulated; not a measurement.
{"formula": "Fe3O2F2", "space_group": "Pmma", "property": "Bader charges", "method": {"name": "r²SCAN+U (U = 2.5 eV on Fe), with Bader's analysis of the density", "program": "our DFT code", "known_error": "In our tests on over 100 crystals, our DFT code's and VASP's mean charges of an element differed by 0.01 e in the median, and by about 0.3 e at most, in perchlorates, where our DFT code's match a calculation with all the electrons."}, "notes": ["Sites are numbered by element in the order of the structure's list, and are given only where an element's atoms differ by 0.05 e or more.", "A Bader charge is not an oxidation state: in a salt it's usually smaller, and in an alloy it also counts how the atoms share the space.", "Our own script averages the atoms' charges, and gives any maximum of the density on a bond between two like atoms of a non-metal or metalloid to those atoms.", "The remaining notes are on the crystal's structure and ground state.", "In our tests on oxides, the gap in r²SCAN with a U missed measured ones by 0.5 eV on average, and was about as often too wide as too narrow.", "r²SCAN+U can choose the wrong magnetic order, or give one to a crystal that really has none."], "caution": "The crystal's structure or ground state is in some doubt; see the notes after the results.", "structure": {"cell": {"a": 6.291, "b": 3.193, "c": 8.355}, "sites": [["Fe", "2a", 0, 0, 0], ["Fe", "2e", 0.25, 0, 0.3183], ["Fe", "2f", 0.25, 0.5, 0.7296], ["O", "4i", 0.0349, 0, 0.7683], ["F", "2f", 0.25, 0.5, 0.0172], ["F", "2f", 0.25, 0.5, 0.4783]], "relaxed_in": "r²SCAN+U (U = 2.5 eV on Fe)", "starting_structure": "a calculated one from the Materials Project"}, "values": {"mean_charges_e": {"Fe": 1.47, "O": -1.36, "F": -0.84}, "charges_of_unlike_sites_e": {"Fe1": 1.45, "Fe2": 1.44, "Fe3": 1.5}, "mean_basin_volumes_Å3": {"Fe": 10.4, "O": 13.5, "F": 12.8}}, "ground_state": {"method": "r²SCAN+U", "program": "our DFT code", "energy_above_hull_meV_per_atom": 57, "magnetic_order": "ferrimagnetic"}, "notes_on_the_results": {"notes": ["The remaining notes are on the crystal's structure and ground state.", "Another structure of this formula, one from the Materials Project in space group P2_1/c, lies 12 meV per atom below the crystal.", "The lowest calculated mixture of competing phases rests on the fitted energy of Fe, with which that metal's compounds are usually off by 0.1 eV for each of its atoms, and seldom by over 0.3. Alloys and other metal-rich compounds of Fe are left out in r²SCAN+U, and one of them might lower the mixture.", "In its magnetic order, a distortion strains the crystal by up to 0.3% and shifts atoms by up to 0.02 Å, which is averaged out in the structure that is given."]}, "run_times": {"this_property": ["Our DFT code, r²SCAN+U single point with Bader charges (14 atoms, 240 k-points, spin-polarised): 28 s on 16 vCPUs (AMD EPYC)."]}}